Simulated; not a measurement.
{"formula": "Ca6Pd3Cu", "space_group": "P2_1/m", "property": "relaxed structure and formation energy", "method": {"name": "r²SCAN", "program": "dft", "known_error": "On alloys and other crystals with few anions or none in our tests, it missed measured formation enthalpies by 0.05 eV per atom and volumes by 1.5% on average. Its competing phases and elements may have used any of our builds. Put on one zero, their energies agreed within 0.13 meV per atom in nine of ten, but about one magnetic run in fifty ended in another state."}, "notes": ["A learned potential took the relaxation's first steps, and DFT finished it. No distortion of lower symmetry was looked for, except any that an order of spins or orbitals brings, so the crystal may be unstable against one.", "The hull is built from a list of measured and predicted phases of these elements, in the same method. Most of those were relaxed by a learned potential and then loosely by DFT, which in a few left the potential's cell as it was.", "In our tests the cohesive energies of 22 transition metals missed by 0.4 eV per atom on average, and a compound carries its elements' errors in proportion.", "The states at the Fermi level are averaged over about 0.1 eV.", "A label such as Ca1 counts that element's sites, in the structure's order.", "The formation energy is relative to fcc Ca, fcc Pd (ferromagnetic in r²SCAN, unlike the real metal; the moments lower that metal by about 10 meV per Pd atom) and fcc Cu.", "Our list of phases has no other structure of this formula, so none was compared."], "structure": {"cell": {"a": 10.707, "b": 4.187, "c": 13.086, "beta": 111.33}, "sites": [["Ca", "2e", 0.0189, 0.25, 0.3914], ["Ca", "2e", 0.0687, 0.25, 0.9075], ["Ca", "2e", 0.3921, 0.25, 0.5775], ["Ca", "2e", 0.6559, 0.25, 0.1962], ["Ca", "2e", 0.6597, 0.25, 0.9036], ["Ca", "2e", 0.7519, 0.25, 0.6744], ["Pd", "2e", 0.1573, 0.25, 0.1594], ["Pd", "2e", 0.4056, 0.25, 0.9678], ["Pd", "2e", 0.8033, 0.25, 0.47], ["Cu", "2e", 0.4123, 0.25, 0.2783]], "relaxed_in": "r²SCAN", "before_relaxation": {"source": "a calculated one from the Alexandria database", "space_group": "P2_1/m", "cell": {"a": 10.786, "b": 4.233, "c": 13.062, "beta": 111.29}, "sites": [["Ca", "2e", 0.0212, 0.25, 0.3911], ["Ca", "2e", 0.0702, 0.25, 0.9074], ["Ca", "2e", 0.3935, 0.25, 0.5758], ["Ca", "2e", 0.6568, 0.25, 0.1982], ["Ca", "2e", 0.6599, 0.25, 0.9026], ["Ca", "2e", 0.7526, 0.25, 0.6736], ["Pd", "2e", 0.1534, 0.25, 0.1598], ["Pd", "2e", 0.4045, 0.25, 0.9671], ["Pd", "2e", 0.8018, 0.25, 0.4668], ["Cu", "2e", 0.4129, 0.25, 0.281]]}}, "values": {"formation_energy_eV_per_atom": -0.412, "energy_above_hull_meV_per_atom": 87, "cohesive_energy_eV_per_atom": 3.28, "band_gap_eV": 0.0, "states_at_fermi_level_per_eV_per_atom": 0.48, "unenhanced_sommerfeld_coefficient_mJ_per_K2_per_mol_of_atoms": 1.14, "density_g_per_cm3": 3.79, "volume_Å3_per_atom": 27.32, "magnetic_order": "none", "dimensions_of_bonding": 3, "is_polar": false, "nearest_neighbours_Å": {"Pd–Cu": 2.6, "Pd–Pd": 2.82, "Ca–Pd": 2.85}, "neighbours": {"Ca1": "3 Pd (1 at 2.85 and 2 at 2.96 Å) and 2 Ca at 3.56 Å", "Ca2": "4 Pd (3 at 3.08 and 1 at 3.40 Å) and 3 Ca (1 at 3.65 and 2 at 3.70 Å)", "Ca3": "2 Pd at 2.86 Å, 2 Cu at 3.07 Å and 6 Ca at 3.59 to 3.85 Å", "Ca4": "4 Pd (2 at 2.90, 1 at 3.21 and 1 at 3.35 Å) and 1 Cu at 3.16 Å", "Ca5": "5 Pd (2 at 2.93, 1 at 3.13 and 2 at 3.17 Å), 2 Cu at 3.05 Å and 6 Ca at 3.48 to 3.84 Å", "Ca6": "3 Pd at 2.92 Å, 2 Cu at 2.94 Å and 7 Ca at 3.48 to 3.73 Å", "Pd1": "1 Cu at 2.60 Å and 7 Ca (2 at 2.92, 3 at 3.08 and 2 at 3.17 Å)", "Pd2": "2 Pd at 2.82 Å and 7 Ca at 2.90 to 3.40 Å", "Pd3": "7 Ca (6 at 2.85 to 2.96 and 1 at 3.35 Å)", "Cu": "1 Pd at 2.60 Å and 7 Ca at 2.94 to 3.16 Å"}, "lowest_mixture_of_other_formulas": [{"formula": "Ca7Pd3", "space_group": "Pnma", "share_of_atoms": 0.52, "formation_energy_eV_per_atom": -0.503, "structure_is_by_analogy": true}, {"formula": "Ca3Pd2", "space_group": "R-3", "share_of_atoms": 0.36, "formation_energy_eV_per_atom": -0.621, "structure_is_from": "the Materials Project"}, {"formula": "CaCu5", "space_group": "P6/mmm", "share_of_atoms": 0.12, "formation_energy_eV_per_atom": -0.115, "structure_is_from": "the Materials Project"}], "energy_above_that_mixture_meV_per_atom": 87}, "notes_on_the_results": {"notes": ["No lower state came from starting with parallel or opposed spins."]}, "run_times": {"relaxation_and_ground_state": ["The learned potential PET-MAD, first guess at the structure, which DFT may not use (20 atoms): 7 s on 4 vCPUs (AMD EPYC).", "r²SCAN single point (20 atoms, 18 k-points, spin-polarised): 2.8 min on 4 vCPUs (Intel Xeon).", "r²SCAN single point, 13 runs (20 atoms): from 14 s to 62 s (both of those: 60 k-points, spin-polarised, light settings) on 16 vCPUs, summing to 7.2 min.", "r²SCAN relaxation (20 atoms, 72 k-points, 5 steps): 42 s on 16 vCPUs (Intel Xeon).", "r²SCAN single point with band energies (20 atoms, 84 k-points, bands at 140 k-points): 24 s on 16 vCPUs (AMD EPYC).", "Together these used 2.4 vCPU-hours."]}}